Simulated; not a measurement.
{"fragment": "SiH2I", "formula": "SiH2I", "covered_by": "O*, 16 in the cell, or 12.9 a nm²", "face": "tetragonal WSi₂(112)", "about": "Part of a network of reactions for the thermal atomic layer deposition of WSi2 on itself. The slab was cut from the crystal at rev-vdW-DF2's lattice (a = 3.226, c = 7.858 Å), and is 8.4 Å thick, with its lowest 57% of atoms held and Si outermost. In rev-vdW-DF2 it had the lowest surface energy of 19 endings of 9 low-index faces that aren't polar, each in its smallest cell, at chemical potentials midway between those of the film's equilibria with its two neighbouring solids. In rev-vdW-DF2's tests of this slab with Cl, CO and an adatom, a finer k-mesh than the energies' moved an energy of adsorption by up to 0.005 eV (0.3%), a wider cell (where the site was the same) by 0.04 eV (2.4%), and more held layers by 0.09 eV (5.5%), where the percentages are of those energies' mean size. Its outer atoms shift off their symmetric places, in patterns that lie within 0.02 eV a cell of one another. The film is taken to be this form of the crystal, though it may grow in another, or be amorphous.", "method": "Plane-wave PAW DFT in our DFT code. rev-vdW-DF2 made the structures and vibrations, from starts that learned potentials proposed, and r²SCAN+rVV10, optB88-vdW and RPBE are single points on those structures. optB88-vdW is close kin to rev-vdW-DF2, so their agreement shows little. RPBE has no dispersion, so it binds large fragments too weakly, to the slab and to each other. A star marks what is adsorbed. Energies are electronic, with no zero-point energy unless they say so. PET-MAD ran with D3 dispersion. The slab is W24Si60, with its lowest 48 atoms held, in a cell of 1.24 nm² by 25 Å, with a dipole correction. Its k-mesh is 2×2 shifted for structures and 3×3 for energies, which are extrapolated from a Gaussian smearing of 0.2 eV. Each energy had a search for lower electronic states. rev-vdW-DF2's also tested for a magnet, and the other methods have spin only where it found one. In a bond or a structure the slab's atoms are marked (s) and the layer's (l), and z is from the slab's highest atom under the layer alone. Atoms count as bonded within 1.22 times the sum of their covalent radii plus 0.1 Å, and hollows of different stacking aren't told apart. Wavenumbers are with the slab held still, so by the reduced mass the stretch of a bond to one of its atoms is too low, by up to about half where that atom is much the lighter. The layer is held still too, so the stretch of a heavy atom's bond to one of its light atoms can be several times too low. The layer's copies are spectators, and whatever the equation names is added to them. Every structure has that same count, which stay whole on the slab but are arranged anew, and its energy is taken against the layer alone, as its own search arranged it, which needn't be the lowest way. What is added can squeeze the spectators into the rest of a small cell, which can cost more than on a wide face at this coverage. Only a metal atom that is added, bare or in a complex, may bond to spectators, and not if one of its ligands is their like. Any other bond to one counts as another species, and so as another step. Whether such a layer would form, or last at a process's temperature, isn't tested here.", "the_layer_alone_in_rev-vdW-DF2": {"copies_by_their_bonds": {"O to 2 Si": 12, "O to 2 Si and 1 W": 3, "O to 1 Si and 1 W": 1}, "copies_under_a_slab_atom": 3, "it_rebuilds_the_face": "It moves atoms of the slab by up to about 1.7 Å."}, "known_errors": ["Against 9 binding energies of H, O and small molecules on Ru, Rh and Ir, derived from measurements, the mean absolute error was 0.33 eV (29% of the mean size) in rev-vdW-DF2, 0.49 (43%) in r²SCAN+rVV10, 0.33 (29%) in optB88-vdW and 0.29 (25%) in RPBE. In rev-vdW-DF2, all of them were too strong. RPBE's error is mostly that of NH₃ and two alkanes, which it binds too weakly or not at all. In rev-vdW-DF2, 7 differences between them of over 0.2 eV (0.61 on average) were 25% off, and 100% had the right sign. So rev-vdW-DF2 missed our pass mark (0.2 eV and 25%, with differences under 50% off and 85% right in sign). Trends between faces are barely tested. No measured case had a halogen, a precursor or a large ligand, or was on Mo or a compound.", "That check is of clean faces. Among spectators only two values were checked, water's binding among O on Ru and CO's barrier to burning among O on Rh (with 0.44 of a layer, against the measured 0.5), and the mean absolute error was 0.18 eV (20% of the mean size) in rev-vdW-DF2, 0.33 (37%) in r²SCAN+rVV10, 0.18 (21%) in optB88-vdW and 0.27 (30%) in RPBE. These are too few for a pass.", "A lower arrangement may exist. A fragment that is no step's reactant has seldom had such a start.", "Of 161 random states and tops on covered faces, a search twice as long from another seed found one lower by over 0.1 eV for 29 (18%), by 1.12 eV at most, and only a higher one for 25. It found one for 1 of the 2 that had none.", "In 14 random cases with no spin in the narrower cells, VASP's r²SCAN+rVV10 gave the saddles' heights over their two ends within 0.008 eV of this program's on average (1.0% of their mean size), and 0.04 eV at worst."], "search": "The learned potential PET-MAD relaxed 124 starts, and then 64 changes to the lowest. Some were set aside, as it bonded to a spectator (40 starts); it broke up (14 starts); one of the slab's atoms left its site (9 starts); two spectators came within bonding distance (1 start). Another learned potential relaxed the lowest again. DFT relaxed 3 of the proposed structures.", "reaction": "SiH4(g) + HI(g) → SiH2I* + 1.5 H2(g)", "its_energy_eV": {"covered": {"rev-vdW-DF2": -1.16, "r²SCAN+rVV10": -1.19, "optB88-vdW": -1.36, "RPBE": -0.26, "range": "1.10 eV, 111% of their mean size (0.20 eV without RPBE)", "signs": "agree"}, "clean": {"rev-vdW-DF2": -1.74, "r²SCAN+rVV10": -1.85, "optB88-vdW": -1.8, "RPBE": -1.16}}, "rise_from_the_clean_face_eV": {"rev-vdW-DF2": 0.58, "r²SCAN+rVV10": 0.66, "optB88-vdW": 0.44, "RPBE": 0.91, "range": "0.47 eV, 73% of their mean size (0.22 eV without RPBE)", "signs": "agree"}, "in_rev-vdW-DF2": {"bonded": "Si to 1 Si; I to 1 Si", "bonded_on_the_clean_face": "Si to 1 Si", "bonds_to_the_slab_Å": {"Si1–Si(s)": [2.38], "I4–Si(s)": [2.82]}, "own_bonds_Å": {"Si1–H2": 1.49, "Si1–H3": 1.49, "Si1–I4": 2.53}, "bader_charge_e": -0.01, "bader_charges_e": {"Si1": 1.62, "H2": -0.61, "H3": -0.62, "I4": -0.4}, "work_function_eV": {"the_layer_alone": 5.9, "with_it": 5.47}, "wavenumbers_cm-1": "44 72 80 85 255 336 399 606 693 887 2147 2180", "to_the_nearest_spectators_Å": ["Si1–O(l) 2.87", "I4–O(l) 3.12", "Si1–O(l) 3.27"], "structure_Å": "Si1 0.00 0.00 2.30; H2 -0.25 1.31 2.97; H3 -0.54 -1.12 3.13; I4 2.51 -0.29 2.54; Si(s) -0.83 -0.08 0.08; Si(s) 3.36 0.11 -0.12; O(l) -2.40 0.04 0.73; O(l) 4.82 0.49 0.60; O(l) -0.90 -1.80 -0.27"}, "doubts": ["Some of these results are doubtful; see the notes after them."], "notes_on_the_results": {"doubts": ["SiH2I*, with the layer, moves an atom of the slab by about 1.69 Å, so it doesn't simply lie on the face as that was cut.", "In rev-vdW-DF2 1 of 5 starts of SiH2I* on the clean face didn't stay as they were. The lowest of those became SiH2* + I*, 0.48 eV below the given state, which may be short-lived."]}, "run_times": ["a search for a fragment's layers with the learned potential PET-MAD (113 atoms): 4,256 s on 16 vCPUs (AMD EPYC).", "anneals by molecular dynamics, and relaxations with a learned potential, and not DFT (100 atoms): 118 s on one shared H100.", "relaxations with a learned potential, and not DFT, 2 runs (100 to 104 atoms): 1 to 2 s each on one shared H100.", "rev-vdW-DF2 relaxation of a slab in our DFT code, 6 runs (100 to 104 atoms): 107 to 174 s each on 16 vCPUs (AMD EPYC, Intel Xeon).", "rev-vdW-DF2 single point on a slab in our DFT code, with a search for lower electronic states, 3 runs (100 to 104 atoms): 46 to 452 s each on 16 vCPUs (AMD EPYC, Intel Xeon).", "a search for a fragment's poses with the learned potential PET-MAD (88 atoms): 162 s on 16 vCPUs (Intel Xeon).", "a search for a fragment's poses among spectators with the learned potential PET-MAD (104 atoms): 896 s on 16 vCPUs (AMD EPYC).", "r²SCAN+rVV10 single point on a slab in our DFT code, with a search for lower electronic states, 2 runs (100 to 104 atoms): 146 to 439 s each on 16 vCPUs (AMD EPYC, Intel Xeon).", "optB88-vdW single point on a slab in our DFT code, with a search for lower electronic states, 2 runs (100 to 104 atoms): 60 to 115 s each on 16 vCPUs (AMD EPYC, Intel Xeon).", "RPBE single point on a slab in our DFT code, with a search for lower electronic states, 2 runs (100 to 104 atoms): 33 to 41 s each on 16 vCPUs (AMD EPYC).", "rev-vdW-DF2 force constants of an adsorbate by finite differences in our DFT code (104 atoms): 315 s on 16 vCPUs (AMD EPYC)."]}